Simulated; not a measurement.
{"formula": "Pd8Cu2Te", "space_group": "C2/m", "property": "band gap", "method": {"name": "HSE06, without phonons or spin–orbit coupling", "program": "dft", "known_error": "In our tests HSE06 closed several narrow gaps, of up to 0.3 eV, and an optical one of 0.75 eV. A zero can also be false where the real crystal has a lower symmetry."}, "notes": ["The calculation keeps the crystal's symmetry, so it could miss a gap that needs orbitals or charges to order, or atoms to pair."], "values": {"band_gap_eV": 0.0, "band_gap_with_spin_orbit_eV": null}, "structure": {"cell": {"a": 13.86, "b": 4.061, "c": 6.031, "beta": 104.52}, "sites": [["Pd", "4i", 0.0977, 0, 0.4632], ["Pd", "4i", 0.1809, 0, 0.9211], ["Pd", "4i", 0.3488, 0, 0.7884], ["Pd", "4i", 0.4546, 0, 0.2673], ["Cu", "4i", 0.2751, 0, 0.3574], ["Te", "2a", 0, 0, 0]], "relaxed_in": "r²SCAN", "starting_structure": "a calculated one from the Alexandria database"}, "ground_state": {"method": "r²SCAN", "program": "dft", "energy_above_hull_meV_per_atom": 23, "band_gap_eV": 0.0, "band_gap_with_spin_orbit_eV": 0.0, "magnetic_order": "none"}, "notes_on_the_results": {"notes": ["HSE06 with spin–orbit coupling wasn't run, since so plain a metal would have no gap with it either."]}, "run_times": {"this_property": ["HSE06 single point with band energies (11 atoms, 135 k-points, bands at 16 k-points): 54 s on 16 vCPUs (AMD EPYC).", "HSE06 single point (11 atoms, 135 k-points): 21 s on 16 vCPUs (AMD EPYC).", "Together these used 20 vCPU-minutes."]}}